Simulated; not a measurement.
{"formula": "CoFeS3", "space_group": "Cmc2_1", "property": "relaxed structure and formation energy", "method": {"name": "r²SCAN", "program": "dft", "known_error": "On magnetic metals in our tests, it missed measured formation enthalpies by 0.08 eV per atom and volumes by 2% on average. Its competing phases and elements may have used any of our builds. Put on one zero, their energies agreed within 0.13 meV per atom in nine of ten, but about one magnetic run in fifty ended in another state."}, "notes": ["A learned potential took the relaxation's first steps, and DFT finished it. No distortion of lower symmetry was looked for, except any that an order of spins or orbitals brings, so the crystal may be unstable against one.", "The hull is built from a list of measured and predicted phases of these elements, in the same method. Most of those were relaxed by a learned potential and then loosely by DFT, which in a few left the potential's cell as it was.", "In our tests the cohesive energies of 22 transition metals missed by 0.4 eV per atom on average, and a compound carries its elements' errors in proportion.", "A label such as S1 counts that element's sites, in the structure's order.", "Our list of phases has no other structure of this formula, so none was compared.", "Without a U, r²SCAN can turn an insulating sulfide or selenide with moments into a metal, as r²SCAN did GaV₄S₈ in our tests, though most such metals had no gap in HSE06 either.", "r²SCAN can give a metal moments that are too large, or that the real one lacks, and can choose the wrong order."], "caution": "Some of these results are doubtful; see the notes after them.", "structure": {"cell": {"a": 3.312, "b": 17.487, "c": 4.623}, "sites": [["Co", "4a", 0, 0.0226, 0], ["Fe", "4a", 0, 0.3266, 0.0095], ["S", "4a", 0, 0.1341, 0.2157], ["S", "4a", 0, 0.2105, 0.8112], ["S", "4a", 0, 0.4446, 0.1977]], "relaxed_in": "r²SCAN", "before_relaxation": {"source": "a calculated one from the Alexandria database", "space_group": "Cmc2_1", "cell": {"a": 3.286, "b": 17.568, "c": 4.617}, "sites": [["Co", "4a", 0, 0.0244, 0], ["Fe", "4a", 0, 0.3265, 0.0071], ["S", "4a", 0, 0.133, 0.2169], ["S", "4a", 0, 0.2117, 0.8049], ["S", "4a", 0, 0.4449, 0.1974]]}}, "values": {"formation_energy_eV_per_atom": -0.42, "energy_above_hull_meV_per_atom": 118, "cohesive_energy_eV_per_atom": 4.07, "band_gap_eV": 0.0, "states_at_fermi_level_per_eV_per_atom": 0.25, "unenhanced_sommerfeld_coefficient_mJ_per_K2_per_mol_of_atoms": 0.59, "density_g_per_cm3": 5.23, "volume_Å3_per_atom": 13.39, "magnetic_order": "antiferromagnetic", "kind_of_order_is_decided_in_this_method": true, "net_moment_μB_per_formula_unit": 0.0, "dimensions_of_bonding": 3, "is_polar": true, "nearest_neighbours_Å": {"Co–S": 2.19, "Fe–S": 2.23}, "neighbours": {"Co": "5 S (1 at 2.19, 2 at 2.24 and 2 at 2.33 Å) and 2 Co at 2.44 Å [1 more S at 3.04 Å]", "Fe": "6 S at 2.23 to 2.26 Å [FeS₆ octahedron, angles 85 to 95°]", "S1": "1 Co at 2.19 Å, 2 Fe at 2.25 Å and 1 S at 2.30 Å", "S2": "3 Fe (1 at 2.23 and 2 at 2.26 Å) and 1 S at 2.30 Å", "S3": "1 Fe at 2.24 Å and 4 Co (2 at 2.24 and 2 at 2.33 Å)"}, "shortest_distances_of_other_pairs_Å": {"Fe–Fe": 3.31, "Co–Fe": 3.81}, "lowest_mixture_of_other_formulas": [{"formula": "Co3S4", "space_group": "Fd-3m", "share_of_atoms": 0.467, "formation_energy_eV_per_atom": -0.541, "structure_is_from": "the Materials Project"}, {"formula": "FeS2", "space_group": "Pnnm", "share_of_atoms": 0.333, "formation_energy_eV_per_atom": -0.518, "structure_is_from": "the Materials Project"}, {"formula": "Fe4S5", "space_group": "P4/n", "share_of_atoms": 0.2, "formation_energy_eV_per_atom": -0.563, "structure_is_from": "Alexandria"}], "energy_above_that_mixture_meV_per_atom": 118}, "notes_on_the_results": {"notes": ["The states at the Fermi level are averaged over about 0.1 eV. Its bands overlap so little that this average may be what gives it most of them, so they and the Sommerfeld coefficient are only rough.", "Through its 5 S, Co shares edges with 4 Co, and corners with 4 Co (Co–S–Co 128°) and 6 Fe. Through its 6 S, Fe shares edges with 2 Fe, and corners with 6 Co and 4 Fe (Fe–S–Fe 121°).", "The formation energy is relative to ferromagnetic fcc Co (lower in r²SCAN than its usual form), ferromagnetic bcc Fe and orthorhombic S₈.", "The FeS₂ in the mixture lies 11 meV per atom below its usual form, which is in space group Pa-3 (COD 7700358).", "It has no gap, as the valence and conduction bands overlap, by at least 0.07 eV."]}, "run_times": {"relaxation_and_ground_state": ["The learned potential PET-OMat, first guess at the structure, which DFT may not use (10 atoms): 8 s on 4 vCPUs (Intel Xeon).", "r²SCAN single point, 7 runs (10 atoms): from 13 s (384 k-points, light settings) to 48 s (384 k-points, spin-polarised, light settings) on 4 vCPUs (AMD EPYC), summing to 3.4 min.", "r²SCAN single point, 15 runs (spin-polarised): from 15 s (10 atoms, 336 k-points, light settings) to 1.7 min (20 atoms, 192 k-points, light settings) on 16 vCPUs (AMD EPYC), summing to 8.0 min.", "r²SCAN relaxation, 5 runs (spin-polarised): from 24 s (10 atoms, 336 k-points, 6 steps) to 2.0 min (20 atoms, 135 k-points, 11 steps) on 16 vCPUs (AMD EPYC), summing to 3.9 min.", "r²SCAN single point with band energies, 3 runs (20 atoms, 320 k-points, spin-polarised): from 50 s (bands at 45 k-points) to 2.6 min (bands at 226 k-points) on 16 vCPUs (AMD EPYC), summing to 4.5 min.", "Together these used 4.6 vCPU-hours."]}}